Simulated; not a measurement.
{"formula": "AgGeF6", "space_group": "P-1", "property": "relaxed structure and formation energy", "method": {"name": "r²SCAN", "program": "dft", "known_error": "On oxides and halides in our tests, it missed measured formation enthalpies by 0.07 eV per atom and volumes by 1% on average. Its competing phases and elements may have used any of our builds. Put on one zero, their energies agreed within 0.13 meV per atom in nine of ten, but about one magnetic run in fifty ended in another state."}, "notes": ["A learned potential took the relaxation's first steps, and DFT finished it. No distortion of lower symmetry was looked for, except any that an order of spins or orbitals brings, so the crystal may be unstable against one.", "The hull is built from a list of measured and predicted phases of these elements, in the same method. Most of those were relaxed by a learned potential and then loosely by DFT, which in a few left the potential's cell as it was.", "In our tests the cohesive energies of 22 transition metals missed by 0.4 eV per atom on average, and a compound carries its elements' errors in proportion.", "A label such as F1 counts that element's sites, in the structure's order.", "The formation energy is relative to fcc Ag, diamond Ge and F₂ molecules.", "Our list of phases has no other structure of this formula, so none was compared.", "Its gap is called direct or indirect in the zone of the magnetic cell, which is twice as large as the crystal's primitive cell and folds its bands.", "r²SCAN can choose the wrong magnetic order, or give one to a crystal that really has none."], "caution": "Some of these results are doubtful; see the notes after them.", "values": {"formation_energy_eV_per_atom": -2.146, "energy_above_hull_meV_per_atom": 0, "cohesive_energy_eV_per_atom": 3.65, "band_gap_eV": 1.16, "gap_is_direct": false, "least_direct_gap_eV": 1.21, "density_g_per_cm3": 4.72, "volume_Å3_per_atom": 12.95, "magnetic_order": "antiferromagnetic", "kind_of_order_is_decided_in_this_method": true, "net_moment_μB_per_formula_unit": 0.0, "dimensions_of_bonding": 3, "is_polar": false, "nearest_neighbours_Å": {"Ge–F": 1.76, "Ag–F": 2.12}, "neighbours": {"Ag": "6 F (2 at 2.12, 2 at 2.13 and 2 at 2.48 Å) [AgF₆ octahedron, uneven bonds, angles 84 to 96°]", "Ge": "6 F (2 at 1.76 and 4 at 1.83 Å) [GeF₆ octahedron]", "F1": "1 Ge at 1.83 Å and 1 Ag at 2.12 Å (Ge–F–Ag 136°)", "F2": "1 Ge at 1.83 Å and 1 Ag at 2.13 Å (Ge–F–Ag 132°)", "F3": "1 Ge at 1.76 Å and 1 Ag at 2.48 Å (Ge–F–Ag 138°)"}, "shortest_distances_of_other_pairs_Å": {"Ag–Ge": 3.61}, "lowest_mixture_of_other_formulas": [{"formula": "GeF4", "space_group": "Cmce", "share_of_atoms": 0.625, "formation_energy_eV_per_atom": -2.532, "structure_is_from": "our own calculations"}, {"formula": "AgF2", "space_group": "Pbca", "share_of_atoms": 0.375, "formation_energy_eV_per_atom": -1.328, "structure_is_from": "the Materials Project"}], "energy_above_that_mixture_meV_per_atom": -65}, "structure": {"cell": {"a": 4.942, "b": 5.149, "c": 5.339, "alpha": 65.15, "beta": 89.24, "gamma": 60.14}, "sites": [["Ag", "1a", 0, 0, 0], ["Ge", "1f", 0.5, 0, 0.5], ["F", "2i", 0.1286, 0.1491, 0.2681], ["F", "2i", 0.2654, 0.1597, 0.7273], ["F", "2i", 0.4513, 0.398, 0.2927]], "relaxed_in": "r²SCAN", "before_relaxation": {"source": "a calculated one, made by putting other elements into a structure from the Materials Project or the Crystallography Open Database and relaxing it with the learned potential PET-OMat", "space_group": "P-1", "cell": {"a": 5.066, "b": 5.196, "c": 5.465, "alpha": 65.23, "beta": 88.81, "gamma": 61.21}, "sites": [["Ag", "1a", 0, 0, 0], ["Ge", "1f", 0.5, 0, 0.5], ["F", "2i", 0.1413, 0.136, 0.2707], ["F", "2i", 0.2609, 0.1585, 0.7253], ["F", "2i", 0.4485, 0.3996, 0.2946]]}}, "notes_on_the_results": {"notes": ["The lowest orders that were compared lie within 1 meV per magnetic atom of each other, so in this method the crystal would order only below about 10 K, if at all, unless other pairs of spins couple more strongly.", "Through its 6 F, Ag shares corners with 6 Ge. Through its 6 F, Ge shares corners with 6 Ag.", "The GeF₄ in the mixture lies 4 meV per atom below a measured form, which is in space group I-43m (COD 1530188).", "The relaxed crystal is itself among the listed phases, one built by analogy with a form of AgSnF₆.", "Without a U, the gap in r²SCAN of a compound with moments on an open d shell can be several times too narrow."]}, "run_times": {"relaxation_and_ground_state": ["The learned potential PET-MAD, first guess at the structure, which DFT may not use (8 atoms): 14 s on 4 vCPUs (Intel Xeon).", "r²SCAN single point, 5 runs (8 atoms): from 7 s (100 k-points, light settings) to 11 s (96 k-points, spin-polarised, light settings) on 4 vCPUs (AMD EPYC), summing to 49 s.", "r²SCAN single point, 7 runs (16 atoms, spin-polarised, light settings): from 4 s to 10 s (both of those: 48 k-points) on 16 vCPUs, summing to 46 s.", "r²SCAN relaxation, 4 runs (spin-polarised): from 11 s (8 atoms, 80 k-points, 9 steps) to 18 s (16 atoms, 192 k-points, 3 steps) on 16 vCPUs (AMD EPYC), summing to 53 s.", "r²SCAN single point with band energies, 2 runs (16 atoms, 192 k-points, spin-polarised): 17 s (bands at 37 k-points) and 21 s (bands at 177 k-points) on 16 vCPUs (AMD EPYC).", "Together these used 41 vCPU-minutes."]}}